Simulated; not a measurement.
{"formula": "PaPt6In", "space_group": "P4/mmm", "property": "orbital make-up of the electronic states", "method": {"name": "r²SCAN, with Löwdin's projections of the states", "program": "our DFT code", "known_error": "In our tests on 61 crystals, our DFT code and VASP agreed within 0.05 eV on a centre and 1 point on a share nine times in ten, but another choice of orbitals often changes a share by 10 to 60% of itself, and typically moves a centre by 0.1 eV, or by 0.3 for an early metal's d and 0.7 for a metal's p."}, "notes": ["Our DFT code projects the states on free atoms' orbitals, made orthogonal by Löwdin's method, and our own script averages over energy, so counts and shares are approximate.", "A shell's centre is the mean energy of the middle 80% of its filled states, over all its element's atoms, and its marks are the means around their 10% and 90% points. Its count includes its share of the bonds, so a formally empty shell has one too.", "Energies are from the Fermi level, and states are counted down to −12 eV, or −17 for Pa 6d, In 5s and In 5p. A shell may have gaps between its marks, so its centre is a mean and needn't be a level. Weight in a distant band can pull a mark far out, and the centre too.", "In reality the 5f states of Pa are much changed by spin–orbit coupling and by correlation, which are left out, so their figures are only a rough guide.", "Densities of states are of both spins, and are converged to about 5%, except beside narrow peaks and in dips. Those at the Fermi level are averaged over about 0.1 eV, so beside a steep edge they take in its tail.", "The rest of the states lies in shells that aren't named, such as most elements' outer s, or in no orbital, as between the atoms. Most metals' empty p shells aren't projected on, so their neighbours' counts and shares take in part of that weight.", "The d shell of Pa is wide enough to take in part of the neighbours' states, so its weight in the filled states and at the Fermi level can be too high.", "These states are calculated without spin–orbit coupling, which would split In 5p and Pt 5d.", "The remaining notes are on the crystal's structure and ground state.", "Few compounds of Pa have been made, so a missing competing phase is likelier than usual.", "DFT can miss strong correlation in the 5f bands of protactinium, so the real states at the Fermi level may be quite different."], "values": {"filled_shells": {"Pa 6d": {"electrons_per_atom": 3.3, "centre_eV": -4.62, "lower_mark_eV": -6.8, "upper_mark_eV": -1.7}, "Pa 5f": {"electrons_per_atom": 1.7, "centre_eV": -3.08, "lower_mark_eV": -5.4, "upper_mark_eV": -0.9}, "Pt 5d": {"electrons_per_atom": 8.9, "centre_eV": -3.7, "lower_mark_eV": -6.0, "upper_mark_eV": -1.5}, "In 5s": {"electrons_per_atom": 1.2, "centre_eV": -6.57, "lower_mark_eV": -9.3, "upper_mark_eV": -1.5}, "In 5p": {"electrons_per_atom": 2.0, "centre_eV": -4.96, "lower_mark_eV": -7.6, "upper_mark_eV": -1.5}}, "states_at_the_fermi_level_per_eV_per_atom": 0.052, "mean_states_per_eV_per_atom_in_ranges_from_the_fermi_level": {"−1.5 to 0 eV": 0.55, "−0.3 to 0 eV": 0.081, "0 to 0.3 eV": 0.064, "0 to 1.5 eV": 1.37}, "shares_at_the_fermi_level_percent": {"Pt 5d": 32, "Pa 5f": 25, "In 5p": 24, "Pa 6d": 4, "In 5s": 2, "the rest": 12}, "states_at_the_fermi_level_per_eV_per_atom_of_its_element": {"Pa 6d": 0.018, "Pa 5f": 0.1, "Pt 5d": 0.022, "In 5s": 0.007, "In 5p": 0.098}}, "structure": {"cell": {"a": 4.099, "c": 8.123}, "sites": [["Pa", "1a", 0, 0, 0], ["Pt", "1c", 0.5, 0.5, 0], ["Pt", "1d", 0.5, 0.5, 0.5], ["Pt", "4i", 0, 0.5, 0.249], ["In", "1b", 0, 0, 0.5]], "relaxed_in": "r²SCAN", "starting_structure": "a calculated one from the Alexandria database"}, "ground_state": {"method": "r²SCAN", "program": "our DFT code", "energy_above_hull_meV_per_atom": 0, "magnetic_order": "none"}, "notes_on_the_results": {"notes": ["Within 1.5 eV of the Fermi level the density of states, per eV and atom and averaged over about 0.1 eV, is highest (3.14) at +1.05 eV. It stays above half of that from +0.63 to +1.33 eV. Within 1.5 eV of the Fermi level it is lowest (0.047) at −0.05 eV."]}, "run_times": {"this_property": ["Our DFT code, r²SCAN single point with density of states (8 atoms, 405 k-points, 2,048-point k-mesh for the density of states): 13 s on 16 vCPUs (Intel Xeon)."]}}